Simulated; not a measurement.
{"title": "A matched pair for the selective deposition of HfO₂: HfCl₄, with PhNMe₂ as the inhibitor, on W(110) and on SiO₂", "precursor": "HfCl₄ [hafnium tetrachloride]", "inhibitor": "PhNMe₂ [N,N-dimethylaniline]", "co-reactant": "H₂O [water]", "series": ["Selective deposition: HfCl₄ [hafnium tetrachloride], after each inhibitor, on two surfaces. The first is bare W(110), and the second is amorphous SiO₂ with 4.1 OH per nm²"], "method": "Plane-wave PAW DFT, on periodic slabs. Learned potentials quenched any glass and proposed the poses and paths, and r²SCAN+rVV10 refined the lowest, so it gives the structures, bond lengths and charges. The other functionals' energies are single points on those structures, with hybrids only where the slab has a gap. A lower pose or path may exist, and only a few sorts of first reaction were searched. On a layer those were up to three sorts at what is left of the surface, and one attack on the inhibitor.", "known_errors": "Such calculations failed our test of whether they predict a measured selectivity. A kinetic rule, which we fixed beforehand, turned their energies into a call of growth on one surface, on the other, or with no selectivity. It was right for 22 of 50 published cases (44%), where always saying “no selectivity” is right for 25. Of the 25 selective cases it got 6 and had 3 backwards, and it called 9 of the other 25 selective. Where all the functionals agreed it was right for 19 of 38. On 24 further cases it got 11, as does that same guess. This tests the slabs, the energies and that rule together, and says nothing of any one energy's accuracy. The simpler comparisons of rates that are given here weren't tested themselves, and neither they nor the methods' agreement should be read as a forecast of whether or where a film grows. Each surface is one small, ideal patch, which is taken to stay as it is. A rate is that of the most reactive site that was found, however scarce, so a face with few such sites can seem as reactive as one with many. Steps, grain boundaries, dirt, later reactions, the precursor's decomposition in the gas and the growth of nuclei are left out, so a ratio of first steps' rates isn't a film's selectivity. This method's transition states missed our check against measurements: r²SCAN+rVV10 put 18 of 19, mostly of small molecules on silicon and metals, lower against the gas than experiments do, and was off by 0.38 eV on average (76% of their mean size, or 3.7 decades in a rate at 250 °C), and rev-vdW-DF2 by 0.30 eV (59%). A second check judged r²SCAN+rVV10's mean errors by pass marks that we fixed beforehand. Its measurements are mostly of small molecules, and its desorptions mostly of weakly bound ones, near 200 K. The 55 free-energy barriers to desorption from metals were 22% off, mostly too high, which passes, but is no better than guessing one value for all (rev-vdW-DF2 was 30% off, mostly too low, and misses). Without Au and Ag r²SCAN+rVV10's error is 32%, which would miss. The 31 on bare oxides and graphite were 18% off, which passes (rev-vdW-DF2 was 29% off, and misses). The 20 prefactors of desorption were 1.5 decades off, mostly too high, which only just passes, but is no better than guessing one value for all. The 16 free-energy barriers to a first reaction on metals were 26% off, mostly too low, which misses (rev-vdW-DF2 was 26% off, mostly too low, and misses). The 14 free-energy barriers to a layer's decomposition on metals were 51% off, mostly too high, which misses, and is no better than guessing one value for all (rev-vdW-DF2 was 50% off, and misses). The worst was four times too high, in a perfect layer that left its fragments no free site, and 3 more layers gave no value. The 10 chances that a precursor reacts at a collision were 4.2 decades off, too high in 8, which misses, and is no better than guessing one value for all (rev-vdW-DF2 was 4.0 decades off, too high in 8, and misses). About half of those references are our estimates from the dose that saturates a face, whereas the calculation is for its best site. The 12 chances that H₂ or CH₄ reacts at a collision with a metal were 1.6 decades off, too high in 12, which passes (rev-vdW-DF2 was 1.0 decades off, too high in 10, and passes). The 43 full layers' densities were 27% off, which misses. On metals the outcome was right for 42 of 43 molecules that react on heating, and 18 of 27 that leave whole, which misses. Another 5 of its slowest cases hadn't ended. No rate was checked for a precursor of Mo, Ru or Hf, on a native oxide, or for any precursor on a layer. The SiO₂ slab isn't in its lowest form. The values here count from the slab as it was prepared, unless they say otherwise.", "definitions": "Energies are electronic ones, in eV, with no zero-point term. A binding energy, a top and a reaction energy count from the surface and the molecule apart, and are negative where they lie lower. A reaction's top is its highest saddle, or what stands in for one, and its products may lie higher still. Its barrier is that top above the whole molecule's bound state, as it's given. No barrier was searched between that state and the gas or a path's start, so the desorption barrier is taken as the binding's size. A reaction's values are those of the site where its path was followed, and its product may lie lower at another. A table of the fastest reaction's rates takes each method's own fastest at each temperature. But on a layer each reaction's way in from the gas was followed too, and gives the top where it's the harder step. A layer's loss counts from the intact layer, with any co-reactant apart. It's that of one of the better-held molecules, so a weaker one may go sooner, and the last ones later. A method that has no value for it is given r²SCAN+rVV10's in the fates. Those and the uptakes are a freshly dosed layer's, before any co-reactant. A star marks what is bound to the surface, and ·H a molecule or ligand that has taken up a hydrogen.", "rates": {"about": "Rates are by transition-state theory, from each named method's energies on r²SCAN+rVV10's structures, with a value for each temperature. The spread is the range of the methods' logarithms. rev-vdW-DF2 and optB88-vdW are close kin, so their agreement shows little. Gases are ideal, with their translation, rigid rotation, symmetry number and spin. Calculated vibrations are r²SCAN+rVV10's harmonic ones, of the whole molecule and of the surface's light atoms that it engages. A small imaginary one counts as real, and any under 50 cm⁻¹ is raised to that. Vibrations from the clean face are r²SCAN+rVV10's harmonic ones for the same sort of state without the inhibitor, so they leave out any entropy that crowding takes. Estimated vibrations come from a rule of ours, which turns a gas's rigid motions into soft vibrations and is fitted to calculated ones, so their prefactors are only typical ones. On 919 calculated states, most of them outside that fit, it misses the free energy's thermal part by 12% on average (about 13-fold in a rate at 280 °C), and by far more with bulky ligands, so it's shifted to match a like calculated state where there is one. Every site is taken to cover 0.2 nm², to match the calculated one, to ignore its neighbours and to trap each molecule that strikes it while it's empty. Desorption follows from that by detailed balance. “At once” marks a constant over kT/h, about 10¹³ s⁻¹, where this theory fails and no spread is given. A reaction's rate is how fast an unreacted site is converted for good, if that were its only reaction. A product can fall back until its by-product leaves, or until a further step uses it up, which is assumed to take a second. Only the time that a site spends unreacted is counted, so a rate can exceed that step's. A layer's group that leaves as a molecule counts as lost only once it's in the gas. An H atom that splits off an arriving molecule on a metal is assumed not to return. The rate includes the wait for a molecule, so it can't exceed the collisions, and methods that all reach that limit may still differ on the barrier. Tunnelling, other conformers and a weakly bound molecule's free gliding are left out, so the spread isn't the whole error. These are single steps on an ideal face, and not rates of growth.", "celsius": [150, 250, 350], "pressures_Pa": {"precursor": 10, "inhibitor": 100, "co-reactant": 100}}, "surfaces": {"W(110)": {"is": "bare W(110)", "work_function_eV": {"r²SCAN+rVV10": 4.99}}, "SiO₂": {"is": "amorphous SiO₂ with 4.1 OH per nm²", "note": "This is one patch of 1.5 nm² of one glass, whose sites differ from each other and from other patches'. It has strained small rings, and hollows about 5 Å deep.", "slab's_band_edges_from_the_vacuum_eV": {"r²SCAN+rVV10": {"highest_filled": -8.15, "lowest_empty": -1.93}, "HSE06-D3(BJ)": {"highest_filled": -9.09, "lowest_empty": -1.75}}}}, "precursor_on_the_clean_surfaces": {"W(110)": {"whole_molecule": {"shortest_distances_Å": {"its Hf to the face's W": 2.76, "its Cl to the face's W": 2.51}, "its_most_stretched_bond": "Hf–Cl, by 10%", "bader_charge_of_the_bound_molecule_e": -0.65, "binding_energy_eV": {"r²SCAN+rVV10": -3.09, "rev-vdW-DF2": -2.74, "optB88-vdW": -2.7, "spread": "0.39 eV (13%)"}, "vibrations": "calculated", "desorption": {"log10_prefactor_per_second_at_250_C": 17.4, "log10_rate_constant_per_second": {"r²SCAN+rVV10": [-18.1, -11.3, -6.7], "rev-vdW-DF2": [-14.0, -8.0, -3.9], "optB88-vdW": [-13.5, -7.6, -3.6], "spread": [4.6, 3.7, 3.1]}}}, "fastest_reaction_by_r²SCAN+rVV10_at_250_C": {"equation": "HfCl₄ → HfCl₃* + Cl*", "doubts": ["Some of these results are doubtful; see the notes after them."], "sort": "scission of its Hf–Cl bond", "lengths_at_its_top_Å": {"Hf–Cl, parting": 3.27}, "bader_charge_of_the_gas's_atoms_at_its_end_e": -1.16, "reaction_energy_eV": {"rev-vdW-DF2": -2.66, "optB88-vdW": -2.48}, "vibrations": "calculated", "log10_prefactor_per_second_at_250_C": 12.2, "notes_on_the_results": {"doubts": ["By r²SCAN+rVV10 at 250 °C its product mostly falls back, so its rate rests on the assumed further step, and would be higher if that is quicker, as when its parts move apart on the metal or one of them desorbs."]}}}, "SiO₂": {"cell": "1.45 nm², 101 atoms before the gas, 1×1 k-points and 540 eV", "whole_molecule": {"shortest_distances_Å": {"its Hf to the face's O": 2.32, "its Cl to the face's H": 2.36}, "its_most_stretched_bond": "Hf–Cl, by 6%", "bader_charge_of_the_bound_molecule_e": -0.04, "binding_energy_eV": {"r²SCAN+rVV10": -1.32, "rev-vdW-DF2": -1.03, "optB88-vdW": -1.28, "HSE06-D3(BJ)": -1.36, "ωB97M-V": -1.44, "spread": "0.41 eV (31%)"}, "vibrations": "calculated", "desorption": {"log10_prefactor_per_second_at_250_C": 17.4, "log10_rate_constant_per_second": {"r²SCAN+rVV10": [3.0, 5.7, 7.6], "rev-vdW-DF2": [6.4, 8.5, 9.9], "optB88-vdW": [3.5, 6.2, 8.0], "HSE06-D3(BJ)": [2.5, 5.4, 7.3], "ωB97M-V": [1.6, 4.6, 6.7], "spread": [4.8, 3.9, 3.2]}}}, "fastest_reaction_by_r²SCAN+rVV10_at_250_C": {"equation": "O–H* + HfCl₄ → O–HfCl₃* + HCl", "sort": "exchange of its Cl with the face's O–H", "lengths_at_its_top_Å": {"O–H, parting": 1.39, "H–Cl, forming": 1.43, "Hf–O, forming": 2.1}, "reaction_energy_with_the_by_product_in_the_gas_eV": {"r²SCAN+rVV10": -0.56, "rev-vdW-DF2": -0.43, "optB88-vdW": -0.59, "HSE06-D3(BJ)": -0.66, "ωB97M-V": -0.67, "spread": "0.24 eV (43%)"}, "desorption_barrier_of_the_by_product_eV": {"r²SCAN+rVV10": 0.5, "rev-vdW-DF2": 0.4, "optB88-vdW": 0.49, "HSE06-D3(BJ)": 0.43, "ωB97M-V": 0.49, "spread": "0.10 eV (20%)"}, "vibrations": "calculated", "log10_prefactor_per_second_at_250_C": 12.5}}}, "inhibitor_on_the_clean_surfaces": {"W(110)": {"whole_molecule": {"shortest_distances_Å": {"its C to the face's W": 2.19, "its N to the face's W": 2.33}, "its_most_stretched_bond": "N–C, by 6%", "bader_charge_of_the_bound_molecule_e": -1.16, "binding_energy_eV": {"r²SCAN+rVV10": -3.79, "rev-vdW-DF2": -3.26, "optB88-vdW": -2.99, "spread": "0.80 eV (21%)"}, "vibrations": "calculated", "desorption": {"log10_prefactor_per_second_at_250_C": 20.5, "log10_rate_constant_per_second": {"r²SCAN+rVV10": [-25.0, -16.2, -10.4], "rev-vdW-DF2": [-18.7, -11.2, -6.1], "optB88-vdW": [-15.5, -8.6, -3.9], "spread": [9.5, 7.6, 6.5]}}}, "fastest_reaction_by_r²SCAN+rVV10_at_250_C": {"equation": "PhNMe₂ → C₈H₁₀N* + H*, by C–H scission", "sort": "scission of one of its C–H bonds", "lengths_at_its_top_Å": {"C–H, parting": 1.44}, "bader_charge_of_the_gas's_atoms_at_its_end_e": -2.11, "reaction_energy_eV": {"r²SCAN+rVV10": -4.55, "rev-vdW-DF2": -3.88, "optB88-vdW": -3.47, "spread": "1.08 eV (24%)"}, "vibrations": "calculated", "log10_prefactor_per_second_at_250_C": 13.0}}}, "inhibitor_layers": {"W(110)": {"form": "a layer of C₈H₁₀N from PhNMe₂, held by C–W and N–W bonds (PhNMe₂ → C₈H₁₀N* + ½ H₂)", "doubts": ["Some of these results are doubtful; see the notes after them."], "molecules_in_the_cell": 3, "molecules_per_nm2": 2.0, "height_Å": 4.3, "bonds_to_the_face": {"C–W": {"for_each_molecule": 11.3, "mean_Å": 2.4}, "N–W": {"for_each_molecule": 1.0, "mean_Å": 2.2}}, "share_of_the_face_hidden_from_above": 0.94, "widest_opening_from_above_Å": 1.7, "widest_opening_with_one_missing_Å": 6.1, "energy_of_adding_the_first_eV": {"r²SCAN+rVV10": -3.49, "rev-vdW-DF2": -3.0, "optB88-vdW": -2.69, "spread": "0.80 eV (23%)"}, "loss_by_H₂O": {"equation": "C₈H₁₀N* + H₂O → PhNMe₂ + OH*", "doubts": ["Some of these results are doubtful; see the notes after them."], "reaction_energy_with_the_by_product_in_the_gas_eV": {"r²SCAN+rVV10": 1.77, "rev-vdW-DF2": 1.44, "optB88-vdW": 1.06, "spread": "0.71 eV (40%)"}, "vibrations": "calculated", "log10_rate_per_molecule_per_second": {"r²SCAN+rVV10": [-13.5, -9.2, -7.0], "rev-vdW-DF2": [-11.6, -9.1, -7.3], "optB88-vdW": [-11.0, -8.6, -6.9], "spread": [2.5, 0.6, 0.4]}, "notes_on_the_results": {"doubts": ["Another proposed path, which might be lower, came to nothing in DFT.", "A stretch of its way has no located saddle, and a higher one may lie there.", "The layer is crowded, in that its weakest molecule gains 0.9 eV less than a lone one in r²SCAN+rVV10. Any one molecule's loss can relieve that, so a fast loss may only thin the layer."]}}, "notes_on_the_results": {"doubts": ["The program warned of the cell with 4 molecules (density in vacuum)."]}}, "SiO₂": {"no_layer": "No layer was built, since by r²SCAN+rVV10 the whole molecule leaves within a second even at 100 °C, and no reaction that was found would leave a lasting product within an hour at 1 kPa and up to 400 °C."}}, "precursor_on_a_full_layer": {"W(110)": {"cell": "1.48 nm², with 141 atoms in the slab and its layer, 2×2 k-points and a cutoff of 510 eV", "not_searched": ["No attack on the inhibitor was searched, since none of the usual sorts suits it and this precursor."], "whole_molecule": {"shortest_distances_Å": {"its Cl to the face's W": 2.82, "its Hf to an inhibitor's C": 2.23}, "height_of_its_Hf_above_the_undisturbed_layer's_highest_heavy_atom_Å": 0.9, "bader_charge_of_the_bound_molecule_e": -0.29, "binding_energy_eV": {"r²SCAN+rVV10": -1.16, "rev-vdW-DF2": -0.86, "optB88-vdW": -0.98, "spread": "0.30 eV (26%)"}, "vibrations": "estimated", "desorption": {"log10_prefactor_per_second_at_250_C": 18.3, "log10_rate_constant_per_second": {"r²SCAN+rVV10": [5.2, 7.7, 9.4], "rev-vdW-DF2": [8.8, 10.6, 11.9], "optB88-vdW": [7.3, 9.4, 10.9], "spread": [3.6, 2.9, 2.5]}}}, "fastest_reaction_by_r²SCAN+rVV10_at_250_C": {"equation": "HfCl₄ → HfCl₃* + Cl*", "doubts": ["Some of these results are doubtful; see the notes after them."], "sort": "scission of its Hf–Cl bond", "lengths_at_its_top_Å": {"Hf–Cl, parting": 3.32}, "reaction_energy_eV": {"r²SCAN+rVV10": -1.0, "rev-vdW-DF2": -0.74, "optB88-vdW": -0.82, "spread": "0.26 eV (26%)"}, "vibrations": "from the clean face and estimated", "log10_prefactor_per_second_at_250_C": 13.1, "notes_on_the_results": {"doubts": ["By r²SCAN+rVV10 at 250 °C its product mostly falls back, so its rate rests on the assumed further step, and would be higher if that is quicker."]}}}}, "precursor_on_a_layer_with_one_molecule_missing": {"W(110)": {"cell": "1.48 nm², with 122 atoms in the slab and its layer, 2×2 k-points and a cutoff of 510 eV", "not_searched": ["No further reaction was searched, since in the learned potential the precursor reacts freely with the face itself."], "whole_molecule": {"shortest_distances_Å": {"its Cl to the face's W": 2.62, "its Hf to the face's W": 2.62}, "height_of_its_Hf_above_the_undisturbed_layer's_highest_heavy_atom_Å": -0.9, "bader_charge_of_the_bound_molecule_e": -0.9, "binding_energy_eV": {"r²SCAN+rVV10": -3.53, "rev-vdW-DF2": -3.16, "optB88-vdW": -3.23, "spread": "0.37 eV (10%)"}, "vibrations": "estimated", "desorption": {"log10_prefactor_per_second_at_250_C": 18.3, "log10_rate_constant_per_second": {"r²SCAN+rVV10": [-23.0, -15.1, -9.7], "rev-vdW-DF2": [-18.6, -11.5, -6.7], "optB88-vdW": [-19.5, -12.2, -7.3], "spread": [4.4, 3.6, 3.0]}}}, "other_reactions": [{"equation": "HfCl₄ → its products* (Hf–Cl parted)", "doubts": ["Some of these results are doubtful; see the notes after them."], "r²SCAN+rVV10": {"reaction_energy_eV": -3.23}, "notes_on_the_results": {"doubts": ["No barrier was found.", "At 250 °C its product mostly falls back.", "That nothing hinders its way from the gas is the learned potential's finding alone."]}}]}}, "comparison": {"about": "These are calculated steps on ideal slabs, and no forecast of whether or where a film grows, even where the methods agree. A rule that we built on such steps called 22 of 50 published cases of selective deposition rightly (44%), where always saying “no selectivity” gets 25. What follows comes from the same states as the rates above. The precursor's uptake is how often an empty site gains it for at least a second. Where the bound molecule stays that long, every collision is assumed to count, less any that a calculated saddle before that state turns back. Otherwise it's the collisions times the chance of its likeliest reaction that leaves its central atom there. It has a range where a product can fall back or carry that atom off, or where the whole molecule, if it ignored its neighbours, would fill most sites but leaves within a second, as the further step that uses that state up takes a second or no time. Where r²SCAN+rVV10 has a by-product leave within that second, its calculated exit is the further step, and gives no range. By our own criterion the inhibitor stays where a lone molecule takes the layer's form within 100 s at 100 Pa, and then can't return to the gas within a second. A form that loses an H to a metal, or an acidic one to a bare metallic nitride's N or a metal's adsorbed O (whose hop to the metal is assumed), stays instead unless it's over 0.2 eV uphill in free energy, with that H adsorbed or gone as H₂ at 0.1 Pa, and always where we lack the H's energy. The layer is then taken to be complete, unless heat removes one of its molecules, or takes one over the top of a scission on a metal (other than a β hydrogen's), within a second, which may only thin it, and the precursor then has no rate. Nor has it where a form that wouldn't last crosses such a top, or loses one of two fragments other than H, sooner than it returns to the gas. Otherwise, where no form stays the surface is taken to be clean, though a few molecules may still break there, and where only another form does, whose layer wasn't calculated, the precursor has no rate. A layer is full by our own cut-off on what a further molecule gains, and a missing molecule's site is as it was before the inhibitor came. Further bonds, cross-links and reactions of a molecule's leftover ligands are left out, and only a few sorts of loss were searched. A form that has given off a by-product is assumed not to return, though on a hydroxylated oxide it might, by taking a neighbouring OH's proton.", "the_inhibitor's_fate": {"W(110)": {"note": "These leave out its decomposition, which has no calculated rate.", "r²SCAN+rVV10": ["stays unless it decomposes", "stays unless it decomposes", "stays unless it decomposes"], "rev-vdW-DF2": ["stays unless it decomposes", "stays unless it decomposes", "stays unless it decomposes"], "optB88-vdW": ["stays unless it decomposes", "stays unless it decomposes", "stays unless it decomposes"]}, "SiO₂": {"r²SCAN+rVV10": ["doesn't stay", "doesn't stay", "doesn't stay"], "rev-vdW-DF2": ["doesn't stay", "doesn't stay", "doesn't stay"], "optB88-vdW": ["doesn't stay", "doesn't stay", "doesn't stay"], "HSE06-D3(BJ)": ["doesn't stay", "doesn't stay", "doesn't stay"], "ωB97M-V": ["doesn't stay", "doesn't stay", "doesn't stay"]}}, "log10_of_the_precursor's_uptake_on_W(110)_over_that_on_SiO₂": {"without the inhibitor": {"r²SCAN+rVV10": [0.0, 0.0, 0.0], "rev-vdW-DF2": [0.1, 0.4, 1.0], "optB88-vdW": [0.0, 0.0, 0.1], "spread": [0.1, 0.4, 1.0]}}, "at_250_C": {"the inhibitor": "By r²SCAN+rVV10, on W(110) the inhibitor stays unless it decomposes, and on SiO₂ it doesn't stay. On W(110) no rate is given for the layer's loss by heat.", "without the inhibitor": "By r²SCAN+rVV10, on W(110) the precursor binds by 3.1 eV and stays, and is assumed to be taken up at every collision, which is an upper limit, as any barrier on its way in is left out. On SiO₂ the precursor is taken up by reacting (O–H* + HfCl₄ → O–HfCl₃* + HCl), at about 10^4 s⁻¹. Its calculated uptake is within tenfold on the two by all 3 methods. It's over 1 s⁻¹ on both by all 3 methods."}}}